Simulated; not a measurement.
{"material": "amorphous Sn₀.₈Al₀.₂O₁.₉ on 4H-SiC", "family": "amorphous insulators on GaN and silicon carbide", "design": {"channel": "4H-SiC", "host": "Sn", "guest": "Al", "share": 0.2, "nitrogen": 0}, "what": "one cell of amorphous Sn₀.₈Al₀.₂O₁.₉", "formula": "Al8Sn32O76", "method": "Quenched from the melt with the learned potential PET-MAD, which also gave the vibrations, and relaxed with its cell in r²SCAN (our DFT code). The gap with vibrations is from one snapshot, so its difference from the gap at rest is noisy. A gap is at Γ. It passes over one filled level for every 20 anions, and up to as many empty ones that are spread over fewer than ten atoms. The optical permittivity is from r²SCAN in VASP.", "check_against_measurements": {"summary": "Barriers for holes were compared with 18 photoemission values from three groups, mostly of simple oxides on GaN. A change of insulator within one group's values was 0.63 eV off, against 1.03 eV for predicting no change, but among the metal oxides alone it was hardly better than predicting no change. Barriers for electrons failed the same check (1.6 eV off, no better than no change), and oxynitrides, the interface's own dipole and the other properties are unchecked.", "properties": {"barrier for holes": {"bar": "missed, with an error in a change of 0.63 eV, where 0.5 was allowed and predicting no change gives 1.03", "least_change_taken_as_resolved": "0.65 eV"}}, "failed": {"barrier for electrons": "an error in a change of 1.63 eV, against a bar of 0.50 and 1.60 for predicting no change"}}, "known_limit": "Against 12 measured cases on GaN and SiC, ten of this method's conduction edges were within about 0.8 eV, as often high as low. MgO's was about 3 eV too low, and that of an oxide of Al and Ti 1.5 eV too high. So a change in the barrier for electrons between insulators was no better than predicting none.", "caveats": ["By our own rule, a cell is partly crystallised if its cations' strongest Bragg peak is over half a perfect crystal's. Glassy ones have 0.15 to 0.4 of it, and some lie between.", "The hybrid's gaps of these glasses can miss those of real films by about 2 eV either way. Silica's is 9.9 eV against a measured 8.9 (Afanas'ev and Stesmans, 2000), and MgO's barriers on GaN are 2.3 eV for holes and 0.1 for electrons, against a measured 1.2 and 2.8 (Supardan and colleagues, 2019)."], "quench_ps": 13.8, "partly_crystallised": false, "density_g_cm3": 5.467, "optical_permittivity_zz": 3.737, "gap_ev": {"r2scan": 1.625, "hse06": 2.657, "dielectric_dependent_pbe0": 3.559, "dielectric_dependent_pbe0_with_vibrations": 3.462}, "cations": {"Al": {"anions_around": 4.25, "median_bond_angstrom": 1.769}, "Sn": {"anions_around": 5.625, "median_bond_angstrom": 2.066}}, "largest_force_left_ev_angstrom": 0.039, "structure_from_learned_potential": {"lattice_angstrom": [[11.76, 0.0, 0.0], [0.0, 11.76, 0.0], [0.0, 0.0, 11.76]], "sites_fractional": [["Al", 0.4539, 0.6307, 0.8904], ["O", 0.0568, 0.4912, 0.9601], ["O", 0.5861, 0.099, 0.3895], ["O", 0.3773, 0.0106, 0.7975], ["O", 0.2615, 0.1187, 0.4094], ["O", 0.7545, 0.9668, 0.0453], ["Sn", 0.6886, 0.9394, 0.884], ["Al", 0.8708, 0.6682, 0.2749], ["O", 0.4159, 0.774, 0.8501], ["Sn", 0.788, 0.8908, 0.3481], ["O", 0.9934, 0.2671, 0.8883], ["O", 0.7991, 0.775, 0.1969], ["Sn", 0.8817, 0.5476, 0.63], ["Sn", 0.1443, 0.4925, 0.81], ["O", 0.9184, 0.7787, 0.369], ["O", 0.4025, 0.5786, 0.7559], ["O", 0.7865, 0.2714, 0.7908], ["Sn", 0.5032, 0.9605, 0.6721], ["O", 0.1852, 0.6584, 0.7898], ["O", 0.3497, 0.2915, 0.5869], ["Sn", 0.659, 0.8191, 0.1096], ["Al", 0.3914, 0.1715, 0.1304], ["O", 0.7649, 0.485, 0.7781], ["O", 0.016, 0.1987, 0.1885], ["Al", 0.4991, 0.3858, 0.2541], ["Sn", 0.8973, 0.1368, 0.7995], ["O", 0.9176, 0.8981, 0.5626], ["O", 0.979, 0.6009, 0.1926], ["O", 0.3744, 0.5967, 0.006], ["O", 0.4904, 0.2865, 0.1268], ["O", 0.2163, 0.9076, 0.9402], ["O", 0.7263, 0.1634, 0.2046], ["O", 0.8019, 0.6911, 0.6942], ["O", 0.1213, 0.8991, 0.4941], ["Sn", 0.6737, 0.3603, 0.6929], ["Sn", 0.4206, 0.0567, 0.382], ["O", 0.3985, 0.8933, 0.3905], ["O", 0.7121, 0.8125, 0.4755], ["O", 0.2199, 0.8593, 0.7105], ["Sn", 0.0761, 0.1717, 0.0195], ["Sn", 0.2557, 0.8123, 0.4084], ["O", 0.2911, 0.6984, 0.2768], ["Sn", 0.7378, 0.4294, 0.3788], ["O", 0.9426, 0.0729, 0.9584], ["O", 0.8241, 0.344, 0.0377], ["O", 0.3517, 0.8329, 0.1014], ["Sn", 0.2012, 0.0158, 0.7951], ["Al", 0.0101, 0.7923, 0.4855], ["O", 0.6361, 0.8407, 0.7478], ["O", 0.0079, 0.8137, 0.0817], ["Al", 0.615, 0.0714, 0.2434], ["Sn", 0.3908, 0.9101, 0.9531], ["Sn", 0.7596, 0.8624, 0.6283], ["Sn", 0.7391, 0.6453, 0.854], ["O", 0.5847, 0.0539, 0.7975], ["Sn", 0.3316, 0.7274, 0.6986], ["O", 0.1874, 0.9165, 0.2721], ["O", 0.5555, 0.9105, 0.9951], ["Sn", 0.8895, 0.409, 0.8974], ["Sn", 0.9991, 0.6456, 0.0184], ["Sn", 0.5033, 0.1694, 0.8879], ["O", 0.2442, 0.1735, 0.1608], ["Sn", 0.0329, 0.0335, 0.5681], ["O", 0.986, 0.5107, 0.5063], ["O", 0.4083, 0.4977, 0.2298], ["O", 0.4218, 0.0776, 0.5613], ["O", 0.0251, 0.7015, 0.6104], ["O", 0.0401, 0.9659, 0.7492], ["O", 0.5247, 0.4318, 0.6265], ["O", 0.566, 0.6985, 0.169], ["O", 0.9365, 0.1512, 0.6373], ["O", 0.4651, 0.0699, 0.2144], ["O", 0.0899, 0.0141, 0.109], ["O", 0.7386, 0.7824, 0.952], ["O", 0.7993, 0.0573, 0.4234], ["O", 0.8478, 0.5705, 0.9674], ["Sn", 0.3762, 0.4113, 0.7186], ["O", 0.8945, 0.9918, 0.2437], ["O", 0.2711, 0.6856, 0.5389], ["Sn", 0.0697, 0.7872, 0.7532], ["Sn", 0.144, 0.0892, 0.2721], ["O", 0.9697, 0.733, 0.8717], ["O", 0.1099, 0.7026, 0.3974], ["O", 0.7924, 0.5785, 0.3542], ["O", 0.9804, 0.4732, 0.7535], ["O", 0.65, 0.9283, 0.2481], ["O", 0.7594, 0.4448, 0.5614], ["O", 0.1629, 0.6731, 0.0956], ["O", 0.5083, 0.3072, 0.7943], ["O", 0.5925, 0.5905, 0.8987], ["O", 0.4383, 0.8231, 0.6107], ["O", 0.5685, 0.4369, 0.399], ["O", 0.2134, 0.4731, 0.6455], ["O", 0.2689, 0.3851, 0.8448], ["Sn", 0.4092, 0.6479, 0.1586], ["Sn", 0.6781, 0.2895, 0.0939], ["O", 0.8128, 0.985, 0.7778], ["O", 0.4385, 0.2668, 0.3488], ["O", 0.0286, 0.1095, 0.4009], ["O", 0.6536, 0.3994, 0.2178], ["Sn", 0.8819, 0.1579, 0.3028], ["O", 0.834, 0.2938, 0.3842], ["Sn", 0.4957, 0.3209, 0.496], ["Sn", 0.1472, 0.5604, 0.5141], ["Sn", 0.9181, 0.9544, 0.0804], ["Al", 0.6833, 0.1103, 0.5019], ["O", 0.6365, 0.2404, 0.5652], ["O", 0.1867, 0.1477, 0.8972], ["O", 0.6526, 0.0002, 0.5936], ["O", 0.4007, 0.0969, 0.9984], ["Al", 0.2912, 0.1558, 0.5565], ["O", 0.1794, 0.4843, 0.3642], ["O", 0.6436, 0.1777, 0.9761], ["Sn", 0.1802, 0.8543, 0.1064], ["Sn", 0.1452, 0.6031, 0.254], ["O", 0.1826, 0.1031, 0.6397]]}, "structure_after_r2scan": {"lattice_angstrom": [[11.954, -0.145, -0.273], [-0.145, 11.464, 0.268], [-0.273, 0.268, 11.607]], "sites_fractional": [["Al", 0.4484, 0.6058, 0.903], ["O", 0.057, 0.5081, 0.9879], ["O", 0.589, 0.0883, 0.3803], ["O", 0.3866, 0.9969, 0.7963], ["O", 0.2616, 0.1366, 0.4046], ["O", 0.7635, 0.9684, 0.0197], ["Sn", 0.6843, 0.9284, 0.869], ["Al", 0.8765, 0.6694, 0.2781], ["O", 0.4178, 0.7575, 0.8594], ["Sn", 0.792, 0.8938, 0.3383], ["O", 0.036, 0.3126, 0.9073], ["O", 0.7987, 0.7715, 0.1918], ["Sn", 0.8921, 0.5563, 0.6323], ["Sn", 0.1374, 0.4763, 0.8417], ["O", 0.925, 0.788, 0.3627], ["O", 0.404, 0.5646, 0.7549], ["O", 0.8146, 0.238, 0.7926], ["Sn", 0.5086, 0.9609, 0.6579], ["O", 0.1811, 0.6487, 0.7978], ["O", 0.3432, 0.3326, 0.5544], ["Sn", 0.6585, 0.8122, 0.1033], ["Al", 0.3878, 0.1786, 0.1136], ["O", 0.7622, 0.4591, 0.8082], ["O", 0.0219, 0.2095, 0.1797], ["Al", 0.5002, 0.3882, 0.2608], ["Sn", 0.9138, 0.1019, 0.7751], ["O", 0.9212, 0.9009, 0.5551], ["O", 0.9806, 0.6014, 0.2035], ["O", 0.3673, 0.5894, 0.0194], ["O", 0.4835, 0.2979, 0.1262], ["O", 0.2207, 0.9063, 0.9422], ["O", 0.7051, 0.1661, 0.1804], ["O", 0.7926, 0.6808, 0.7014], ["O", 0.1269, 0.8988, 0.4968], ["Sn", 0.7071, 0.3351, 0.6997], ["Sn", 0.42, 0.081, 0.378], ["O", 0.3965, 0.9129, 0.4027], ["O", 0.7194, 0.8053, 0.4669], ["O", 0.2167, 0.8585, 0.7169], ["Sn", 0.1, 0.1862, 0.0144], ["Sn", 0.2614, 0.8161, 0.4214], ["O", 0.2944, 0.6994, 0.2965], ["Sn", 0.7384, 0.4282, 0.3823], ["O", 0.9565, 0.0913, 0.9437], ["O", 0.8156, 0.3313, 0.046], ["O", 0.3555, 0.832, 0.1128], ["Sn", 0.2124, 0.0217, 0.7889], ["Al", 0.0131, 0.7937, 0.4858], ["O", 0.6243, 0.834, 0.7338], ["O", 0.0086, 0.823, 0.095], ["Al", 0.6039, 0.0673, 0.2335], ["Sn", 0.3933, 0.8975, 0.9559], ["Sn", 0.762, 0.853, 0.6232], ["Sn", 0.7259, 0.6225, 0.8607], ["O", 0.5925, 0.0626, 0.7853], ["Sn", 0.3251, 0.7214, 0.7112], ["O", 0.1942, 0.926, 0.2755], ["O", 0.5584, 0.9138, 0.9883], ["Sn", 0.8986, 0.4126, 0.9234], ["Sn", 0.9953, 0.6587, 0.03], ["Sn", 0.4814, 0.1603, 0.8593], ["O", 0.2428, 0.1885, 0.1426], ["Sn", 0.0405, 0.038, 0.553], ["O", 0.9891, 0.5026, 0.5162], ["O", 0.4053, 0.4982, 0.2504], ["O", 0.4341, 0.1085, 0.5588], ["O", 0.0118, 0.7027, 0.6188], ["O", 0.0451, 0.9752, 0.7472], ["O", 0.5416, 0.3703, 0.6782], ["O", 0.5616, 0.6921, 0.1658], ["O", 0.9421, 0.1524, 0.6164], ["O", 0.4544, 0.0743, 0.2088], ["O", 0.0956, 0.0234, 0.1038], ["O", 0.7212, 0.7684, 0.9465], ["O", 0.8028, 0.0606, 0.4051], ["O", 0.8477, 0.5741, 0.9807], ["Sn", 0.3512, 0.3975, 0.7252], ["O", 0.8896, 0.0033, 0.2247], ["O", 0.2671, 0.6736, 0.5525], ["Sn", 0.0719, 0.7841, 0.7613], ["Sn", 0.1454, 0.1013, 0.2696], ["O", 0.9713, 0.7563, 0.883], ["O", 0.1099, 0.6996, 0.4067], ["O", 0.8017, 0.5806, 0.3671], ["O", 0.9746, 0.4915, 0.7747], ["O", 0.6521, 0.9259, 0.2334], ["O", 0.7721, 0.4428, 0.5732], ["O", 0.1639, 0.6837, 0.108], ["O", 0.3706, 0.2248, 0.748], ["O", 0.5852, 0.5631, 0.9162], ["O", 0.4145, 0.8303, 0.611], ["O", 0.5764, 0.4392, 0.4145], ["O", 0.1923, 0.4493, 0.6679], ["O", 0.2792, 0.3982, 0.8786], ["Sn", 0.4026, 0.651, 0.1703], ["Sn", 0.6555, 0.3075, 0.0798], ["O", 0.8165, 0.9554, 0.7672], ["O", 0.4534, 0.264, 0.3591], ["O", 0.0283, 0.1117, 0.3886], ["O", 0.6482, 0.4057, 0.2204], ["Sn", 0.8821, 0.1689, 0.2804], ["O", 0.8411, 0.3008, 0.3666], ["Sn", 0.5077, 0.3166, 0.5156], ["Sn", 0.1488, 0.5429, 0.5225], ["Sn", 0.924, 0.9663, 0.066], ["Al", 0.6934, 0.1073, 0.4862], ["O", 0.6621, 0.2374, 0.5526], ["O", 0.188, 0.1525, 0.8824], ["O", 0.6587, 0.9953, 0.5835], ["O", 0.4049, 0.0926, 0.9937], ["Al", 0.2982, 0.1807, 0.5564], ["O", 0.175, 0.4728, 0.3725], ["O", 0.5987, 0.2685, 0.9191], ["Sn", 0.1849, 0.864, 0.1126], ["Sn", 0.146, 0.6054, 0.266], ["O", 0.1906, 0.1072, 0.6274]]}, "run_times": ["r²SCAN and HSE06 on the channel's crystal in our DFT code (8 atoms): 8 s on 16 vCPUs (Intel Xeon).", "melt, quench and vibrations of the glass with PET-MAD, 6 runs (116 atoms): 1,803 to 2,078 s each on 4 vCPUs (AMD EPYC).", "r²SCAN relaxation of the glass in our DFT code, 6 runs (116 atoms): 131 to 1,586 s each on 16 vCPUs (AMD EPYC, Intel Xeon).", "levels of the glass in our DFT code, once with HSE06 and twice with dielectric-dependent PBE0, 6 runs (116 atoms): 427 to 1,094 s each on 16 vCPUs (AMD EPYC, Intel Xeon).", "melt and quench of the insulator on the channel with PET-MAD, 10 runs (296 atoms): 557 to 1,936 s each on 16 vCPUs (AMD EPYC, Intel Xeon).", "r²SCAN relaxation of the stack in our DFT code, 10 runs (392 atoms): 195 to 640 s each on 16 vCPUs (AMD EPYC, Intel Xeon)."]}